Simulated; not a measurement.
{"material": "amorphous Fe₆₆Co₂₃P₁₁", "nominal_atomic_percent": {"Co": 23.0, "Fe": 66.0, "P": 11.0}, "how_its_cells_were_made": "The learned potential PET-OMat-S 1.0 cooled 4 melts of about 100 atoms (starting temperature 1600 to 2000 K) at 18 to 22 K/ps, with its pressure corrected to DFT's, to 45% of their starting temperature, and then to 300 K in a few ps. VASP, in r²SCAN at one k-point, with collinear spin from a ferromagnetic start, then relaxed each glass's atoms and volume at 0 K. So fast a quench leaves more disorder than a real glass has, and the composition may really crystallise or unmix.", "cell": "Number 3 of 4. One cell's values scatter about the glass's.", "atoms_in_the_cell": {"Co": 23, "Fe": 66, "P": 11}, "structure": {"method": "A learned potential's quench, relaxed in r²SCAN by VASP.", "cubic_cell_side_angstrom": 10.561, "positions_angstrom": {"Co": [[0.97, 8.12, 8.55], [10.23, 7.6, 0.94], [10.51, 2.28, 5.51], [8.46, 1.41, 1.8], [9.32, 8.97, 9.8], [9.16, 5.86, 4.56], [3.08, 7.92, 6.47], [9.35, 8.34, 7.25], [4.64, 0.44, 9.46], [8.12, 10.34, 7.67], [10.13, 9.87, 1.69], [4.16, 5.21, 9.89], [6.14, 2.76, 1.89], [3.4, 9.46, 0.36], [6.46, 8.33, 2.75], [2.04, 10.48, 2.37], [3.71, 3.49, 1.22], [2.79, 9.01, 4.41], [8.43, 10.03, 3.56], [1.27, 1.05, 6.97], [7.92, 5.35, 9.33], [2.7, 5.47, 6.14], [7.8, 8.37, 5.08]], "Fe": [[0.44, 1.44, 1.16], [2.4, 3.6, 9.75], [7.77, 2.23, 6.4], [9.04, 0.78, 10.06], [3.95, 6.8, 3.95], [9.56, 1.97, 7.88], [4.98, 2.83, 9.86], [1.67, 5.59, 8.6], [10.45, 10.23, 8.23], [10.34, 4.02, 9.51], [4.45, 8.65, 8.53], [8.95, 7.7, 2.9], [6.56, 1.04, 0.37], [2.38, 10.08, 8.6], [4.37, 0.93, 1.62], [1.5, 6.96, 4.62], [7.6, 7.33, 0.38], [6.32, 0.28, 2.93], [6.49, 4.1, 8.04], [5.85, 2.53, 4.5], [0.71, 4.51, 5.11], [6.49, 8.4, 7.0], [5.23, 6.42, 6.47], [0.86, 1.66, 9.31], [1.04, 9.75, 10.51], [9.07, 5.41, 1.05], [6.76, 9.49, 9.51], [6.52, 6.49, 4.44], [10.22, 3.54, 3.09], [5.25, 8.8, 4.91], [9.53, 0.02, 5.72], [6.15, 4.89, 0.52], [1.09, 9.12, 6.29], [0.32, 6.39, 6.78], [7.9, 6.3, 6.83], [2.66, 4.57, 3.63], [1.19, 3.79, 1.23], [3.9, 4.14, 7.73], [9.89, 6.52, 9.16], [6.89, 4.41, 5.55], [5.85, 6.6, 8.97], [2.99, 5.71, 1.48], [4.18, 0.61, 4.24], [0.55, 5.91, 2.7], [2.89, 2.67, 5.61], [1.27, 3.5, 7.43], [4.19, 9.16, 2.65], [4.82, 7.23, 1.02], [3.15, 1.87, 8.2], [8.09, 1.86, 4.05], [1.88, 2.25, 3.1], [6.93, 1.61, 8.58], [1.7, 0.51, 4.81], [0.42, 9.17, 3.73], [7.75, 4.18, 2.95], [7.94, 9.62, 1.21], [2.69, 1.31, 0.15], [7.73, 3.16, 10.2], [1.99, 7.98, 1.97], [2.67, 7.45, 10.05], [5.16, 2.15, 6.83], [10.32, 0.98, 3.47], [9.32, 4.36, 7.23], [5.18, 4.83, 2.93], [6.64, 0.23, 5.49], [3.61, 10.47, 6.52]], "P": [[5.61, 9.53, 0.89], [9.5, 3.17, 1.01], [8.96, 3.74, 5.01], [4.1, 2.65, 3.16], [7.87, 7.64, 8.72], [5.73, 10.46, 7.58], [4.59, 4.54, 5.27], [6.98, 6.23, 2.21], [3.65, 6.52, 8.13], [0.94, 5.9, 0.27], [9.93, 7.83, 5.21]]}}, "density": {"method": "The volume that VASP's r²SCAN gave after the learned potential's quench.", "known_error": "Against 31 measured amorphous metals it was 3% high on average, and its root-mean-square error in a change was 9%.", "g_per_cm3": 7.59}}